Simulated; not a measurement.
{"formula": "Sc8Ru2Zn", "space_group": "Imm2", "property": "optical response and colour of a metal", "method": {"name": "r²SCAN", "program": "dft", "known_error": "In our tests on 21 metals, its reflectance near 633 nm missed the measured one by 4 percentage points in the median, but by 19 to 28 in copper, TiN and AuAl₂, and in an earlier test by 38 in VN."}, "notes": ["The spectrum is that of independent particles, without local fields or spin–orbit coupling. The free electrons' damping isn't calculated, but taken as 0.1 eV. The transitions between bands are smeared by 0.1 eV, and their lifetimes, which would smooth peaks and dips, are left out.", "A reflectance is a flat surface's at normal incidence, and the colour is that of its mirror reflection in daylight. They and ε are means over polarisations. The film is free-standing and has that mean ε, and the sunlight is AM1.5G. The sphere is far smaller than the wavelength, and a value for a range is a mean over photon energy.", "The lowest plasmon is taken as the first energy at which ε₁ rises through zero with an ε₂ under 2, or under 5 if that zero is sharp. The strongest peak of energy loss can lie far higher. Over 8 eV ε₁ often grazes zero, so the plasmon can be many eV wide, and another zero could have counted. Its energy hasn't been tested against measurement."], "structure": {"cell": {"a": 4.845, "b": 14.58, "c": 6.39}, "sites": [["Sc", "2a", 0, 0, 0], ["Sc", "2b", 0, 0.5, 0.2153], ["Sc", "4d", 0, 0.162, 0.6234], ["Sc", "4d", 0, 0.2095, 0.0902], ["Sc", "4d", 0, 0.3879, 0.7694], ["Ru", "4d", 0, 0.3289, 0.394], ["Zn", "2a", 0, 0, 0.4169]], "relaxed_in": "r²SCAN", "starting_structure": "a calculated one from the Alexandria database"}, "values": {"unscreened_plasma_energy_of_free_electrons_eV": 1.84, "least_unscreened_plasma_energy_over_polarisations_eV": 1.17, "polarisation_of_plasmon_and_onset": "along a", "lowest_plasmon_eV": 12.63, "interband_onset_eV": null, "reflectance_percent": {"450 nm": 50, "550 nm": 52, "633 nm": 53, "650 nm": 53}, "permittivity_at_633_nm": {"ε1": 3.0, "ε2": 21}, "interband_ε2": {"0.5 eV": 50, "0.75 eV": 33, "1 eV": 23, "1.25 eV": 24, "1.5 eV": 26, "2 eV": 21, "3 eV": 17, "5 eV": 6.7}, "colour_CIELAB": {"L*": 77, "a*": 0, "b*": 2, "C*": 2}, "sunlight_absorbed_by_an_opaque_piece_percent": 47, "daylight_through_a_10_nm_film_percent": 22, "width_of_hyperbolic_range_eV": 0.0, "absorption_of_a_small_sphere_in_water_um2_per_um3": {"400 to 700 nm": 13, "700 to 1350 nm": 4.5}, "mean_interband_ε2_from_800_to_2500_nm": 29}, "ground_state": {"method": "r²SCAN", "program": "dft", "energy_above_hull_meV_per_atom": 22, "magnetic_order": "none"}, "notes_on_the_results": {"notes": ["The free electrons' plasma energy is 1.84 eV (2.4 along a, 1.2 along b and 1.8 along c). The plasmon is given for light polarised along a, where the crystal conducts best. That polarisation's ε₁ first rises through zero at 0.56 eV, but with an ε₂ of 37 that is too damped to count as a plasmon. The lowest zero that is sharp, or has little loss, is the plasmon at 12.63 eV.", "For light polarised along a, the ε₂ of the transitions between bands is already over 1 at 0.3 eV, the lowest energy that is looked at, so no onset is given. A clear window, in which it stays under 1 just above the plasmon, is looked for only where the plasmon lies under 5 eV.", "At 633 nm, depending on the polarisation, it reflects 51% along a, 56% along b and 51% along c, a contrast of 5 points.", "The absorption of a small sphere of it in water has no strong, clear peak between 0.5 and 5 eV, but rises to 81 μm² per μm³ by 5 eV. The sphere's plasmon needs ε₁ near −3.5 and a small ε₂.", "From 2.23 eV to 2.93 eV, ε₁ is negative for one polarisation and positive for another, and that is the widest of several such stretches. But to count as hyperbolic it has to be larger in size than ε₂ in both, and no such range is 0.05 eV wide. Within that stretch it comes nearest at 2.88 eV, where ε is 0.75 + 17i along a, −1.3 + 15i along b and 1.8 + 20i along c."]}, "run_times": {"this_property": ["r²SCAN single point with independent-particle optics (11 atoms, 243 k-points, 182 bands, k·p interpolation between the k-points): 2.6 min on 4 vCPUs (AMD EPYC)."]}}